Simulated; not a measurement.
{"series": "Wet etching by H₂O₂, as an oxidant, with 2 further water molecules: Si–SiH₃, with OH or SiH₃ on the centre", "what_changes": "the number of SiH₃ groups on the centre", "about": "These values are gathered from the members' own records, and the series may have further members that aren't given here. A pair of members is compared in the methods that have both. The methods disagree on it if two put it in opposite orders, each by more than any stated margin, and it's otherwise too close to tell if one is within that margin. Signs are counted likewise. A percentage is null where the mean size is within the margin. Agreement between methods doesn't show that they're right.", "quantities": [{"quantity": "the free-energy barrier at 25 °C, in kJ/mol, as the largest rise from the separate reactants, their complex or an intermediate", "methods_and_checks": ["Each cluster is a free molecule, whose name gives the bond that breaks after a dash, or as atoms 1 and 2 of its SMILES, and one step's rate isn't a film's etch rate. The functionals' values are def2-TZVPD single points by PySCF 2.15.1, in SMD water unless another continuum is named, on B3LYP-D4's structures, which a learned potential proposed, and with B3LYP-D4's vibrations. Any CCSD(T) is Psi4 1.11's DLPNO, with MP2's correction to the basis limit and ωB97M-V's solvation. The separate reactants are the cluster alone, and the etchant with its waters, each at 1 mol/L but for water, which is pure. Every method's barrier is along the path whose top is the lowest found by ωB97M-V, though it may start from a minimum beside that path, and every method's highest free energy is on that same path, which needn't be the lowest by the other methods. These calculations missed their check against measurements. ωB97M-V's barriers are 13 kJ/mol (17%) off on average for molecules in water, and order 49 of 53 clearly different pairs rightly, but its differences are about as far off as the measured ones are large. Against films' etch rates it's 27 kJ/mol (30%) off for Si, Ge and their compounds, and 44 (54%) too low for metals' oxides. It orders only 24 of 35 clear pairs of films rightly, and wrongly makes nitride faster than silica in dilute HF, and Ge slower than Si in H₂O₂.", "In our oxidations by peroxides, ωB97M-V is on average 14 kJ/mol (about 12% of the barrier) above CCSD(T) at 100 highest saddles whose O–O is over 1.7 Å, by up to 49, but on average level with it at 292 shorter ones. So a barrier with a long O–O is probably too high, and its choice between two mechanisms with unlike O–O lengths is unreliable.", "The products' complex is the lowest oxidised form that was found, which may lie further steps beyond the last saddle."], "members": [{"member": "Si(OH)₃–SiH₃", "note": "Oxidation in several steps.", "ωB97M-V": 102.0, "PBE0-D3(BJ)": 84.7, "r²SCAN-D4": 67.8, "LC-ωPBE-D3(BJ)": 122.4, "CCSD(T)": 96.9, "ωB97M-V in C-PCM": 98.6}, {"member": "Si(SiH₃)(OH)₂–SiH₃", "note": "Oxidation in several steps.", "ωB97M-V": 91.8, "PBE0-D3(BJ)": 84.2, "r²SCAN-D4": 69.2, "LC-ωPBE-D3(BJ)": 110.1, "CCSD(T)": 99.5, "ωB97M-V in C-PCM": 97.7}, {"member": "Si(SiH₃)₂(OH)–SiH₃", "note": "Oxidation in several steps.", "ωB97M-V": 115.5, "PBE0-D3(BJ)": 102.3, "r²SCAN-D4": 79.6, "LC-ωPBE-D3(BJ)": 135.7, "CCSD(T)": 121.9, "ωB97M-V in C-PCM": 120.2}], "agreement": {"margin": 4.0, "all methods": {"on_each_member's_sign": {"agree": 3, "disagree": 0}, "on_each_pair's_order": {"agree": 2, "disagree": 0, "too_close_to_tell": 1}}, "PBE0-D3(BJ) against ωB97M-V": {"on_each_member's_sign": {"agree": 3, "disagree": 0}, "on_each_pair's_order": {"agree": 2, "disagree": 0, "too_close_to_tell": 1}, "mean_difference": -12.7, "mean_absolute_difference_as_percent_of_the_mean_size": 12.3, "mean_absolute_difference_in_changes_between_members_as_percent_of_their_mean_size": 40.9}, "r²SCAN-D4 against ωB97M-V": {"on_each_member's_sign": {"agree": 3, "disagree": 0}, "on_each_pair's_order": {"agree": 2, "disagree": 0, "too_close_to_tell": 1}, "mean_difference": -30.9, "mean_absolute_difference_as_percent_of_the_mean_size": 30.0, "mean_absolute_difference_in_changes_between_members_as_percent_of_their_mean_size": 56.1}, "LC-ωPBE-D3(BJ) against ωB97M-V": {"on_each_member's_sign": {"agree": 3, "disagree": 0}, "on_each_pair's_order": {"agree": 3, "disagree": 0}, "mean_difference": 19.6, "mean_absolute_difference_as_percent_of_the_mean_size": 19.0, "mean_absolute_difference_in_changes_between_members_as_percent_of_their_mean_size": 8.9}, "CCSD(T) against ωB97M-V": {"on_each_member's_sign": {"agree": 3, "disagree": 0}, "on_each_pair's_order": {"agree": 2, "disagree": 0, "too_close_to_tell": 1}, "mean_difference": 3.0, "mean_absolute_difference_as_percent_of_the_mean_size": 6.2, "mean_absolute_difference_in_changes_between_members_as_percent_of_their_mean_size": 54.0}, "ωB97M-V in C-PCM against ωB97M-V": {"on_each_member's_sign": {"agree": 3, "disagree": 0}, "on_each_pair's_order": {"agree": 2, "disagree": 0, "too_close_to_tell": 1}, "mean_difference": 2.4, "mean_absolute_difference_as_percent_of_the_mean_size": 4.5, "mean_absolute_difference_in_changes_between_members_as_percent_of_their_mean_size": 39.2}}}, {"quantity": "the path's highest free energy above the separate reactants at 25 °C, in kJ/mol", "methods_and_checks": ["Each cluster is a free molecule, whose name gives the bond that breaks after a dash, or as atoms 1 and 2 of its SMILES, and one step's rate isn't a film's etch rate. The functionals' values are def2-TZVPD single points by PySCF 2.15.1, in SMD water unless another continuum is named, on B3LYP-D4's structures, which a learned potential proposed, and with B3LYP-D4's vibrations. Any CCSD(T) is Psi4 1.11's DLPNO, with MP2's correction to the basis limit and ωB97M-V's solvation. The separate reactants are the cluster alone, and the etchant with its waters, each at 1 mol/L but for water, which is pure. Every method's barrier is along the path whose top is the lowest found by ωB97M-V, though it may start from a minimum beside that path, and every method's highest free energy is on that same path, which needn't be the lowest by the other methods. These calculations missed their check against measurements. ωB97M-V's barriers are 13 kJ/mol (17%) off on average for molecules in water, and order 49 of 53 clearly different pairs rightly, but its differences are about as far off as the measured ones are large. Against films' etch rates it's 27 kJ/mol (30%) off for Si, Ge and their compounds, and 44 (54%) too low for metals' oxides. It orders only 24 of 35 clear pairs of films rightly, and wrongly makes nitride faster than silica in dilute HF, and Ge slower than Si in H₂O₂.", "In our oxidations by peroxides, ωB97M-V is on average 14 kJ/mol (about 12% of the barrier) above CCSD(T) at 100 highest saddles whose O–O is over 1.7 Å, by up to 49, but on average level with it at 292 shorter ones. So a barrier with a long O–O is probably too high, and its choice between two mechanisms with unlike O–O lengths is unreliable.", "The products' complex is the lowest oxidised form that was found, which may lie further steps beyond the last saddle."], "members": [{"member": "Si(OH)₃–SiH₃", "ωB97M-V": 102.0, "PBE0-D3(BJ)": 84.7, "r²SCAN-D4": 67.8, "LC-ωPBE-D3(BJ)": 122.4, "CCSD(T)": 96.9, "ωB97M-V in C-PCM": 98.6}, {"member": "Si(SiH₃)(OH)₂–SiH₃", "ωB97M-V": 91.8, "PBE0-D3(BJ)": 84.2, "r²SCAN-D4": 69.2, "LC-ωPBE-D3(BJ)": 110.1, "CCSD(T)": 99.5, "ωB97M-V in C-PCM": 97.7}, {"member": "Si(SiH₃)₂(OH)–SiH₃", "ωB97M-V": 115.5, "PBE0-D3(BJ)": 102.3, "r²SCAN-D4": 79.6, "LC-ωPBE-D3(BJ)": 135.7, "CCSD(T)": 121.9, "ωB97M-V in C-PCM": 120.2}], "agreement": {"margin": 4.0, "all methods": {"on_each_member's_sign": {"agree": 3, "disagree": 0}, "on_each_pair's_order": {"agree": 2, "disagree": 0, "too_close_to_tell": 1}}, "PBE0-D3(BJ) against ωB97M-V": {"on_each_member's_sign": {"agree": 3, "disagree": 0}, "on_each_pair's_order": {"agree": 2, "disagree": 0, "too_close_to_tell": 1}, "mean_difference": -12.7, "mean_absolute_difference_as_percent_of_the_mean_size": 12.3, "mean_absolute_difference_in_changes_between_members_as_percent_of_their_mean_size": 40.9}, "r²SCAN-D4 against ωB97M-V": {"on_each_member's_sign": {"agree": 3, "disagree": 0}, "on_each_pair's_order": {"agree": 2, "disagree": 0, "too_close_to_tell": 1}, "mean_difference": -30.9, "mean_absolute_difference_as_percent_of_the_mean_size": 30.0, "mean_absolute_difference_in_changes_between_members_as_percent_of_their_mean_size": 56.1}, "LC-ωPBE-D3(BJ) against ωB97M-V": {"on_each_member's_sign": {"agree": 3, "disagree": 0}, "on_each_pair's_order": {"agree": 3, "disagree": 0}, "mean_difference": 19.6, "mean_absolute_difference_as_percent_of_the_mean_size": 19.0, "mean_absolute_difference_in_changes_between_members_as_percent_of_their_mean_size": 8.9}, "CCSD(T) against ωB97M-V": {"on_each_member's_sign": {"agree": 3, "disagree": 0}, "on_each_pair's_order": {"agree": 2, "disagree": 0, "too_close_to_tell": 1}, "mean_difference": 3.0, "mean_absolute_difference_as_percent_of_the_mean_size": 6.2, "mean_absolute_difference_in_changes_between_members_as_percent_of_their_mean_size": 54.0}, "ωB97M-V in C-PCM against ωB97M-V": {"on_each_member's_sign": {"agree": 3, "disagree": 0}, "on_each_pair's_order": {"agree": 2, "disagree": 0, "too_close_to_tell": 1}, "mean_difference": 2.4, "mean_absolute_difference_as_percent_of_the_mean_size": 4.5, "mean_absolute_difference_in_changes_between_members_as_percent_of_their_mean_size": 39.2}}}, {"quantity": "the free energy of the whole reaction with the neutral reagent, between separate molecules with no explicit water at 25 °C, in kJ/mol", "methods_and_checks": ["Each cluster is a free molecule, whose name gives the bond that breaks after a dash, or as atoms 1 and 2 of its SMILES, and one step's rate isn't a film's etch rate. The functionals' values are def2-TZVPD single points by PySCF 2.15.1, in SMD water unless another continuum is named, on B3LYP-D4's structures, which a learned potential proposed, and with B3LYP-D4's vibrations. Any CCSD(T) is Psi4 1.11's DLPNO, with MP2's correction to the basis limit and ωB97M-V's solvation. The separate reactants are the cluster alone, and the etchant with its waters, each at 1 mol/L but for water, which is pure.", "Against eight measured equilibria, ωB97M-V's net reactions are 28 kJ/mol (109%) too favourable for the four in which HF replaces a borate's OH, and 6 (47%) off on average for the rest."], "members": [{"member": "Si(OH)₃–SiH₃", "ωB97M-V": -546.9, "PBE0-D3(BJ)": -521.1, "r²SCAN-D4": -536.5, "LC-ωPBE-D3(BJ)": -535.5, "CCSD(T)": -557.8, "ωB97M-V in C-PCM": -549.1}, {"member": "Si(SiH₃)(OH)₂–SiH₃", "ωB97M-V": -546.1, "PBE0-D3(BJ)": -519.1, "r²SCAN-D4": -534.9, "LC-ωPBE-D3(BJ)": -534.3, "CCSD(T)": -556.0, "ωB97M-V in C-PCM": -548.6}, {"member": "Si(SiH₃)₂(OH)–SiH₃", "ωB97M-V": -517.2, "PBE0-D3(BJ)": -489.3, "r²SCAN-D4": -503.6, "LC-ωPBE-D3(BJ)": -505.8, "CCSD(T)": -525.8, "ωB97M-V in C-PCM": -519.5}], "agreement": {"margin": 4.0, "all methods": {"on_each_member's_sign": {"agree": 3, "disagree": 0}, "on_each_pair's_order": {"agree": 2, "disagree": 0, "too_close_to_tell": 1}}, "PBE0-D3(BJ) against ωB97M-V": {"on_each_member's_sign": {"agree": 3, "disagree": 0}, "on_each_pair's_order": {"agree": 2, "disagree": 0, "too_close_to_tell": 1}, "mean_difference": 26.9, "mean_absolute_difference_as_percent_of_the_mean_size": 5.0, "mean_absolute_difference_in_changes_between_members_as_percent_of_their_mean_size": 7.1}, "r²SCAN-D4 against ωB97M-V": {"on_each_member's_sign": {"agree": 3, "disagree": 0}, "on_each_pair's_order": {"agree": 2, "disagree": 0, "too_close_to_tell": 1}, "mean_difference": 11.7, "mean_absolute_difference_as_percent_of_the_mean_size": 2.2, "mean_absolute_difference_in_changes_between_members_as_percent_of_their_mean_size": 10.8}, "LC-ωPBE-D3(BJ) against ωB97M-V": {"on_each_member's_sign": {"agree": 3, "disagree": 0}, "on_each_pair's_order": {"agree": 2, "disagree": 0, "too_close_to_tell": 1}, "mean_difference": 11.5, "mean_absolute_difference_as_percent_of_the_mean_size": 2.1, "mean_absolute_difference_in_changes_between_members_as_percent_of_their_mean_size": 1.3}, "CCSD(T) against ωB97M-V": {"on_each_member's_sign": {"agree": 3, "disagree": 0}, "on_each_pair's_order": {"agree": 2, "disagree": 0, "too_close_to_tell": 1}, "mean_difference": -9.8, "mean_absolute_difference_as_percent_of_the_mean_size": 1.8, "mean_absolute_difference_in_changes_between_members_as_percent_of_their_mean_size": 7.7}, "ωB97M-V in C-PCM against ωB97M-V": {"on_each_member's_sign": {"agree": 3, "disagree": 0}, "on_each_pair's_order": {"agree": 2, "disagree": 0, "too_close_to_tell": 1}, "mean_difference": -2.33, "mean_absolute_difference_as_percent_of_the_mean_size": 0.4, "mean_absolute_difference_in_changes_between_members_as_percent_of_their_mean_size": 1.0}}}]}